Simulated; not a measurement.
{"formula": "LaVON2", "space_group": "P1", "property": "band gap", "method": {"name": "HSE06, without phonons or spin–orbit coupling, but for the values that name the coupling", "program": "dft", "known_error": "In our tests on 150 semiconductors to which it gave 1 to 4 eV, HSE06 missed the measured gap by 0.3 eV on average, and was up to about 1 eV too narrow in ionic ones."}, "notes": ["Coordinates of k are in the reciprocal axes of the conventional cell."], "values": {"band_gap_eV": 1.84, "gap_type": "indirect", "valence_top_at": "zone-boundary point k = (0.5, 0.5, 0)", "conduction_bottom_at": "Γ", "least_direct_gap_eV": 1.88, "least_direct_gap_at": "Γ", "band_gap_with_spin_orbit_eV": 1.84}, "structure": {"cell": {"a": 5.512, "b": 5.473, "c": 9.608, "alpha": 74.09, "beta": 74.76, "gamma": 61.19}, "sites": [["La", "1a", 0, 0, 0], ["La", "1a", 0.2312, 0.2567, 0.2571], ["La", "1a", 0.4592, 0.5146, 0.5199], ["La", "1a", 0.7191, 0.7668, 0.7552], ["V", "1a", 0.0645, 0.1682, 0.6288], ["V", "1a", 0.3819, 0.3614, 0.8989], ["V", "1a", 0.6089, 0.6053, 0.147], ["V", "1a", 0.8407, 0.9005, 0.3903], ["O", "1a", 0.2598, 0.7498, 0.7289], ["O", "1a", 0.3005, 0.2148, 0.7249], ["O", "1a", 0.8347, 0.7189, 0.2123], ["O", "1a", 0.9948, 0.5006, 0.954], ["N", "1a", -0.0156, 0.4924, 0.5011], ["N", "1a", 0.306, 0.7283, 0.2637], ["N", "1a", 0.4571, 0.5292, 0.0028], ["N", "1a", 0.4993, 0.9915, 0.4647], ["N", "1a", 0.4844, 1.0218, 0.0003], ["N", "1a", 0.7856, 0.2355, 0.2286], ["N", "1a", 0.7611, 0.2556, 0.7613], ["N", "1a", 0.9554, 0.0111, 0.5071]], "relaxed_in": "r²SCAN", "starting_structure": "a calculated one from the Open Quantum Materials Database"}, "ground_state": {"method": "r²SCAN", "program": "dft", "energy_above_hull_meV_per_atom": 20, "band_gap_eV": 1.12, "magnetic_order": "none"}, "notes_on_the_results": {"notes": ["Spin–orbit coupling doesn't change the gap in r²SCAN on this structure, and so is taken not to change HSE06's."]}, "run_times": {"this_property": ["HSE06 single point with band energies (20 atoms, 75 k-points, bands at 7 k-points): 54 s on 16 vCPUs (AMD EPYC).", "r²SCAN+SOC single point with band energies (20 atoms, 40 k-points, with a search for the band edges over many further k-points): 79 s on 16 vCPUs (AMD EPYC).", "Together these used 35 vCPU-minutes.", "Of these, the runs added for a study of the band edges with spin–orbit coupling (methods run: r²SCAN+SOC) used 21 vCPU-minutes.", "A calculation may also rest on runs that weren't added for it."]}}